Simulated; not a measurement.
{"formula": "C8H7NO2", "space_group": "P2_1", "property": "Bader charges", "method": {"name": "r²SCAN+rVV10, with Bader's analysis of the density", "program": "our DFT code", "known_error": "In our tests on over 100 crystals, our DFT code's and VASP's mean charges of an element differed by 0.01 e in the median, and by about 0.3 e at most, in perchlorates, where our DFT code's match a calculation with all the electrons."}, "notes": ["Sites are numbered by element in the order of the structure's list, and are given only where an element's atoms differ by 0.05 e or more.", "A Bader charge is not an oxidation state: in a salt it's usually smaller, and in an alloy it also counts how the atoms share the space.", "Our own script averages the atoms' charges, and gives any maximum of the density on a bond between two like atoms of a non-metal or metalloid to those atoms.", "The remaining notes are on the crystal's structure and ground state.", "In a crystal of molecules, the gap in r²SCAN+rVV10 was typically 35 to 45% narrower than by G₀W₀ in our tests."], "caution": "The crystal's structure or ground state is in some doubt; see the notes after the results.", "structure": {"cell": {"a": 3.824, "b": 7.029, "c": 12.23, "beta": 95.45}, "sites": [["C", "2a", 0.0445, 0, 0.1627], ["C", "2a", 0.021, 0.2605, 0.2928], ["C", "2a", 0.1299, 0.6379, 0.6365], ["C", "2a", 0.1116, 0.1907, 0.1918], ["C", "2a", 0.1069, 0.3808, 0.7663], ["C", "2a", 0.1948, 0.4474, 0.6646], ["C", "2a", 0.3609, 0.3231, 0.5897], ["C", "2a", 0.3958, 0.4796, 0.131], ["H", "2a", 0.1192, 0.9489, 0.0845], ["H", "2a", 0.0664, 0.4074, 0.3169], ["H", "2a", 0.2021, 0.6889, 0.558], ["H", "2a", 0.161, 0.2344, 0.7891], ["H", "2a", 0.3245, 0.2354, 0.0451], ["H", "2a", 0.3598, 0.5447, 0.2108], ["H", "2a", 0.4167, 0.3912, 0.5115], ["O", "2a", 0.4505, 0.0623, 0.9389], ["O", "2a", 0.5622, 0.6562, 0.3915], ["N", "2a", 0.2689, 0.3016, 0.1158]], "relaxed_in": "r²SCAN+rVV10", "starting_structure": "a measured one from the Crystallography Open Database"}, "values": {"mean_charges_e": {"C": 0.35, "H": 0.15, "O": -1.22, "N": -1.36}, "charges_of_unlike_sites_e": {"C1": -0.01, "C2": -0.01, "C3": -0.03, "C4": 0.39, "C5": -0.02, "C6": -0.02, "C7": 0.97, "C8": 1.51, "H1": 0.09, "H2": 0.09, "H3": 0.08, "H4": 0.08, "H5": 0.51, "H6": 0.11, "H7": 0.07}, "mean_basin_volumes_Å3": {"C": 9.4, "H": 5.4, "O": 18.5, "N": 13.5}}, "ground_state": {"method": "r²SCAN+rVV10", "program": "our DFT code", "energy_above_hull_meV_per_atom": 213, "magnetic_order": "none"}, "notes_on_the_results": {"notes": ["The remaining notes are on the crystal's structure and ground state.", "The crystal's relaxation moved far from the starting structure.", "Its volume ends 8% smaller and its cell's a ends 13% shorter than in the measured structure from which it began. The calculation leaves out thermal and zero-point expansion."]}, "run_times": {"this_property": ["Our DFT code, r²SCAN+rVV10 single point with Bader charges (36 atoms, 120 k-points): 15 s on 16 vCPUs (AMD EPYC)."]}}